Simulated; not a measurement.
{"formula": "NbPtZn", "space_group": "P6_3/mmc", "property": "electric field gradients and quadrupole couplings", "method": {"name": "r²SCAN", "program": "dft", "known_error": "These runs use's own PAW data, which differ from the ground state's."}, "notes": ["The gradients are for atoms at rest. Vzz is the tensor's principal value of largest size. A coupling is the size of eQVzz/h, for the isotope's tabulated quadrupole moment Q (Stone, IAEA, INDC(NDS)-0833, 2021).", "Spin–orbit coupling is left out, which can move the gradients at and beside Pt. In our tests it moved some heavy elements' by next to nothing, and Bi's in Bi₂Se₃ by over half.", "We haven't compared a gradient at Pt with measurement, so the known error doesn't cover it."], "caution": "Some of these results are doubtful; see the notes after them.", "values": {"sites": {"Nb": {"Vzz_1e21_V_per_m2": null}, "Pt": {"Vzz_1e21_V_per_m2": 13.5, "asymmetry": 0.0, "Vzz_axis": "along c (towards a neighbouring Zn)"}, "Zn": {"Vzz_1e21_V_per_m2": 2.39, "asymmetry": 0.0, "isotope": "67Zn", "quadrupole_coupling_size_MHz": 7.05, "highest_NQR_line_MHz": 2.12}}}, "structure": {"cell": {"a": 4.471, "c": 5.293}, "sites": [["Nb", "2a", 0, 0, 0], ["Pt", "2c", "1/3", "2/3", 0.25], ["Zn", "2d", "1/3", "2/3", 0.75]], "relaxed_in": "r²SCAN", "starting_structure": "a guess, made by putting other elements into another crystal's structure, and relaxing or resizing it with learned potentials"}, "ground_state": {"method": "r²SCAN", "program": "dft", "energy_above_hull_meV_per_atom": 0, "magnetic_order": "none"}, "notes_on_the_results": {"notes": ["In 10²¹ V/m², Vzz comes out as +1.13 (asymmetry 0.00) at Nb. That isn't given as a value, since it changes much with the k-points.", "By Löwdin's projections in the DFT code, Pt's d orbitals hold 9.09 electrons, and dxy + dx²−y² − (dxz + dyz)/2 − dz² is −0.09, with z along the axis of Vzz. These counts move charge from anions to cations, so they compare only between sites with like neighbours, and to about 0.03 electron. A positive imbalance makes Vzz more positive, but uneven p orbitals, which aren't counted, often outweigh it.", "The gradient at Pt is what is left of large parts that cancel.", "At Zn, a coarser mesh of k-points may change the gradient by up to a quarter, or by 0.04 × 10²¹ V/m² where it is small.", "The remaining notes are on the crystal's structure and ground state.", "Learned potentials relaxed some other structures of this formula and put them higher, and DFT didn't calculate them, so one may still be lower."]}, "run_times": {"this_property": ["r²SCAN single point with electric field gradients (6 atoms, 5,184 k-points): 1.8 min on 4 vCPUs (Intel Xeon).", "r²SCAN single point with electric field gradients on a coarser k-mesh as a check (6 atoms, 2,352 k-points): 23 s on 4 vCPUs (Intel Xeon).", "r²SCAN single point (6 atoms, 1,210 k-points): 12 s on 4 vCPUs (AMD EPYC).", "Together these used 9.3 vCPU-minutes."]}}